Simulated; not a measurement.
{"formula": "Ag2CoTi2S6", "space_group": "C2/m", "property": "electric field gradients and quadrupole couplings", "method": {"name": "r²SCAN", "program": "dft", "known_error": "In our tests on 74 crystals, none a known magnet or with a U, 83 quadrupole couplings lay typically 10% from the measured ones, but small ones can be far off, and in four salts with nearly degenerate d orbitals Fe's Mössbauer splittings were mostly 1.6 to 3 times too large."}, "notes": ["The gradients are for atoms at rest. Vzz is the tensor's principal value of largest size. A coupling is the size of eQVzz/h, for the isotope's tabulated quadrupole moment Q (Stone, IAEA, INDC(NDS)-0833, 2021). A site's number counts its element's sites in the structure's order.", "The gradients are those of the magnetic state, whose order, uneven filling of the orbitals or slight distortion can give a site a gradient or an asymmetry that the structure's symmetry forbids. Where it makes a site's atoms differ, the largest is given. An NQR line leaves out the hyperfine field of that order, which would split it.", "The remaining notes are on the crystal's structure and ground state.", "r²SCAN can choose the wrong magnetic order, or give one to a crystal that really has none."], "caution": "Some of these results are doubtful; see the notes after them.", "structure": {"cell": {"a": 5.884, "b": 10.367, "c": 7.259, "beta": 96.84}, "sites": [["Ag", "4g", 0, 0.1488, 0], ["Co", "2c", 0, 0, 0.5], ["Ti", "4h", 0, 0.3527, 0.5], ["S", "4i", 0.3417, 0, 0.7015], ["S", "8j", 0.1252, 0.1606, 0.322]], "relaxed_in": "r²SCAN", "starting_structure": "a calculated one from the Alexandria database"}, "values": {"sites": {"Ag": {"Vzz_1e21_V_per_m2": -19.7, "asymmetry": 0.09}, "Co": {"Vzz_1e21_V_per_m2": 2.35, "asymmetry": 0.52, "Vzz_axis": "at 78° to its shortest bond (to S)", "isotope": "59Co", "quadrupole_coupling_size_MHz": 23.9, "highest_NQR_line_MHz": 4.97}, "Ti": {"Vzz_1e21_V_per_m2": 3.56, "asymmetry": 0.26, "isotope": "49Ti", "quadrupole_coupling_size_MHz": 21.2, "highest_NQR_line_MHz": 4.52}, "S1": {"Vzz_1e21_V_per_m2": 8.62, "asymmetry": 0.08, "isotope": "33S", "quadrupole_coupling_size_MHz": 14.5, "highest_NQR_line_MHz": 7.24}, "S2": {"Vzz_1e21_V_per_m2": -5.83, "asymmetry": 0.91, "isotope": "33S", "quadrupole_coupling_size_MHz": 9.79, "highest_NQR_line_MHz": 5.54}}}, "ground_state": {"method": "r²SCAN", "program": "dft", "energy_above_hull_meV_per_atom": 70, "magnetic_order": "antiferromagnetic"}, "notes_on_the_results": {"notes": ["By Löwdin's projections, Co's d orbitals hold 7.73 electrons, and dxy + dx²−y² − (dxz + dyz)/2 − dz² is −0.01, with z along the axis of Vzz. These counts move charge from anions to cations, so they compare only between sites with like neighbours, and to about 0.03 electron. A positive imbalance makes Vzz more positive, but uneven p orbitals, which aren't counted, often outweigh it.", "Where the asymmetry is near 1, Vzz's sign and axis say little.", "The remaining notes are on the crystal's structure and ground state.", "Without a U, the gap in r²SCAN of a compound with moments on an open d shell can be several times too narrow."]}, "run_times": {"this_property": ["r²SCAN single point with electric field gradients (22 atoms, 96 k-points, spin-polarised): 69 s on 16 vCPUs (AMD EPYC).", "r²SCAN single point (22 atoms, 96 k-points, spin-polarised): 1.7 min on 16 vCPUs (AMD EPYC).", "Together these used 45 vCPU-minutes."]}}